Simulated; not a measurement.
{"formula": "LiTl2CuSe4", "space_group": "I-4", "property": "lattice thermal conductivity", "of": {"temperature_K": 600}, "method": {"name": "the phonons' Boltzmann equation with three-phonon, four-phonon and isotope scattering but none by electrons, and wave-like tunnelling between branches, on forces from r²SCAN+rVV10", "program": "The DFT code, phono3py 4.13 and FourPhonon 1.3, with our own scripts for the force constants", "known_error": "In our tests near 300 K, some in PBEsol, crystals that were too anharmonic for this method or had imaginary modes came out at 0.3 to 4 times the measured value."}, "notes": ["The crystal is taken as perfectly ordered, and any mixing of its elements on one kind of site, as in a solid solution, would usually lower the conductivity, and greatly if their masses differ widely.", "An element's sites are numbered in the order in which the structure lists them.", "The supercells' electrons are smeared by 0.2 eV, which weakens any anomaly that comes from the Fermi surface.", "Wavevectors q are in the reciprocal axes of the conventional cell.", "The vibrations are calculated without spin–orbit coupling, which can shift them with such heavy atoms.", "The remaining notes are on the crystal's structure and ground state.", "r²SCAN+rVV10 puts Cu's and Ag's filled d levels too high, so such a compound's gap is typically 0.6 to 1.1 eV too narrow, and can close."], "caution": "Some of these results are doubtful; see the notes after them.", "structure": {"cell": {"a": 5.884, "c": 12}, "sites": [["Li", "2a", 0, 0, 0], ["Tl", "2b", 0, 0, 0.5], ["Tl", "2c", 0, 0.5, 0.25], ["Cu", "2d", 0, 0.5, 0.75], ["Se", "8g", 0.2155, 0.2589, 0.871]], "relaxed_in": "r²SCAN+rVV10", "starting_structure": "a calculated one, made by putting other elements into a structure from the Materials Project or the Crystallography Open Database and relaxing it with the learned potential PET-OMat"}, "values": {"conductivity_W_per_m_K": null}, "ground_state": {"method": "r²SCAN+rVV10", "program": "dft", "energy_above_hull_meV_per_atom": 9, "magnetic_order": "none"}, "notes_on_the_results": {"notes": ["The conductivity isn't settled, since in displacements as large as thermal motion's at 600 K the cubic forces are 35.9% of the harmonic ones, and we trust force constants of the lattice at rest only up to 30%. Its phonons' widths are on average 7.9% of their frequencies. The fitted force constants give no imaginary phonon.", "The solution itself came to 1.25 W/(m K), as a mean over directions. That and the figures below may be far off, and count as no values. In our tests, crystals that were too anharmonic mostly came out at 0.4 to 0.9 times their measured conductivities, but CuI at 4 times. The force constants were fitted to the forces in 178 randomly displaced supercells, without the long-range forces of Born charges, which need a gap.", "By direction, the solution came to 1.28 W/(m K) in the plane of a and b, and 1.18 along c.", "In r²SCAN+rVV10 the crystal has no gap, or one of under 0.1 eV. Heat that electrons carry, which is most of a good metal's, is left out, and so is their scattering of phonons. In our test, InAs, InSb and black phosphorus, whose calculated gaps are under 0.1 eV, came within 13% of their measured conductivities. Cu, TiC and θ-TaN came within 15% of the lattice's part in published calculations that have that scattering, but W was 4 times as high. Al was about 2 to 3.5 times as high as published even without it. TiN, HfN, TaC and NbC, which were checked for their high values, were 4 to 9 times as high as published lattice parts.", "The heat capacity is 1.57 MJ/(m³ K). In displacements as large as classical thermal motion's, the cubic forces are 36% of the harmonic ones. The strongest bonds set that figure, which says little of a loosely held atom. Over all the modes, most of which carry little heat, the phonons' widths are on average 7.9% of their frequencies, and would be 2.7% without four-phonon scattering. Four-phonon collisions make 31% of the scattering of those that carry the heat.", "Half of the heat is carried by phonons below 21 cm⁻¹, and nine tenths below 53, in a spectrum that reaches 375 and whose widest gap runs from 194 to 341. Half is carried by free paths of over 48 nm, in modes that hold 0.38% of the heat capacity. Half is carried by phonons that are faster than 1.5 km/s, and half by those that live longer than 27 ps. These medians follow whichever modes still carry the heat, so more scattering can raise them.", "By frequency, in steps of 10 cm⁻¹ from zero, the shares of the heat are 14, 35, 25, 10, 4, 3, 2 and 2%, with 5% above 80. By branch, counted from the lowest at each wavevector, the first 6 carry 28, 31, 24, 3, 2 and 2%, and the other 18 together 9%.", "These are the 8 modes with the largest shares of the heat on this mesh of 1,210 wavevectors, each with its number of equivalent wavevectors, its frequency, speed and lifetime, and their joint share: branch 3 at q = (1/11, 0, 0), ×4, 15 cm⁻¹, 2.8 km/s, 74 ps, 6.2%; branch 2 at q = (1/11, 0, 0), ×4, 10 cm⁻¹, 1.8 km/s, 170 ps, 5.9%; branch 2 at q = (1/11, 0, 1/5), ×8, 14 cm⁻¹, 1.8 km/s, 76 ps, 4.4%; branch 1 at q = (1/11, 0, 0), ×4, 9 cm⁻¹, 1.7 km/s, 140 ps, 4.3%; branch 3 at q = (1/11, 0, 1/5), ×8, 24 cm⁻¹, 2.8 km/s, 27 ps, 4.1%; branch 3 at q = (0, 0, 1/5), ×2, 16 cm⁻¹, 2.9 km/s, 66 ps, 3.1%; branch 3 at q = (1/11, 1/11, 0), ×4, 23 cm⁻¹, 3.0 km/s, 34 ps, 2.8%; branch 1 at q = (1/11, 0, 1/5), ×8, 9 cm⁻¹, 1.2 km/s, 110 ps, 2.7%. The modes nearest Γ also stand for the longer waves that the mesh misses, so their shares, and those of the lowest frequencies, depend on the mesh. The four-phonon rates are sampled at random, so the lifetime and share of a mode that is scattered mostly that way can be far off.", "It would be 45% higher without four-phonon scattering, the same with one isotope of each element, and 1% lower by relaxation times, which treat every collision as resisting the flow. Tunnelling between modes gives 9% of it, or 0.11 W/(m K), which is left out of the shares of the heat above. Our own correction for the longest sound waves, which phono3py's mesh samples poorly, gives 16% of the conductivity. In grains of 100 nm, whose walls scatter every phonon, it is 0.80 W/(m K), or 64% as much. That includes 0.11 W/(m K) of tunnelling, which was calculated again with the walls' scattering added to the modes' widths. Of the heat in those grains, tunnelling aside, half is carried below 26 cm⁻¹ and nine tenths below 74, and the lowest three branches carry 74%. With tunnelling, the conductivity within such a grain is 0.84 W/(m K) along a, 0.84 along b and 0.74 along c. Tunnelling isn't calculated again for the mean values without four-phonon scattering and with one isotope of each element, but is held at 0.11 W/(m K).", "By the fitted force constants, the lowest optical mode at Γ is 43 cm⁻¹, moving the atoms mostly perpendicular to c, with 70% of its kinetic energy on Tl (39% on Tl1 and 31% on Tl2) and 25% on Se; and the lowest mode of the waves that double the cell, at q = (1/2, 1/2, 0), is 26 cm⁻¹, with 70% of its kinetic energy on Tl (44% on Tl1 and 26% on Tl2) and 26% on Se. Under 40 cm⁻¹ the fit can be off by tens of cm⁻¹, and can hide a weak instability. A mode can be low because its atoms are heavy, so these shares needn't show which atom is held most loosely.", "At 600 K its phonons are strongly damped. Heat then also shifts their frequencies, which is left out, and can change the value by a third or more.", "A separate calculation of its harmonic spectrum, by frozen waves, found no imaginary mode at its own wavevectors."]}, "run_times": {"this_property": ["Drawing of randomly displaced supercells: 1 s on 4 vCPUs (Intel Xeon).", "r²SCAN+rVV10 single point, 182 runs: from 14 s (24 atoms, 32 k-points) to 87 s (40 atoms, 30 k-points) on 16 vCPUs, summing to 2.0 h.", "phono3py and FourPhonon, phonon Boltzmann transport with three-phonon scattering and randomly sampled four-phonon processes, after a fit of force constants to given forces (8 atoms, 1,210 three-phonon q-points): 4.2 min on 16 vCPUs (Intel Xeon).", "Together these used 33 vCPU-hours."]}}